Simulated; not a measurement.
{"formula": "ErPdZn", "space_group": "P-62m", "property": "surface energy and work function", "of": {"face": "(0 0 0 1)", "terminations": ["Er3Pd, with Pd2Zn3 at 1.90 Å beneath it as cut", "Pd2Zn3, with Er3Pd at 1.90 Å beneath it as cut"]}, "method": {"name": "r²SCAN on a slab", "program": "our DFT code", "known_error": "In our r²SCAN tests, work functions were 0.2 eV too low on average and up to 0.7 (37 faces of 16 crystals), and five elements' mean surface energies within 21% of measurement; compounds' are untested."}, "notes": ["The surface stress is rough: in our test on one face of a metal, it went from 0.8 to 1.9 N/m with the mesh and the thickness.", "The cut breaks 20.1 Er–Zn (3.12 to 3.17 Å), 13.4 Er–Pd (2.90 Å) and 6.7 Pd–Zn (2.62 Å) bonds per nm², for the two new faces together.", "The slab's two sides differ, so its energy and stress are their means, and any pair of numbers is in the order of the terminations.", "The slab is bare and stoichiometric. A learned potential (PET-OMat) chose its cut and starting positions, from which r²SCAN relaxed it, with its middle held. A reconstruction may have been missed, and no other thickness was tried.", "The remaining notes are on the crystal's structure and ground state.", "A real form can lie above another if it is made at high pressure or temperature. DFT can also misrank two forms, as r²SCAN puts rutile above anatase, and hcp Co above bcc.", "Er is calculated as trivalent, with its 4f electrons held in the core, so their moment and levels are left out. Its PAW file is pslibrary's, regenerated with an added f projector that was set by agreement with VASP."], "caution": "The crystal's structure or ground state is in some doubt; see the notes after the results.", "structure": {"cell": {"a": 7.196, "c": 3.794}, "sites": [["Er", "3f", 0.4044, 0, 0], ["Pd", "1a", 0, 0, 0], ["Pd", "2d", "1/3", "2/3", 0.5], ["Zn", "3g", 0.7481, 0, 0.5]], "relaxed_in": "r²SCAN", "starting_structure": "a calculated one from the Materials Project", "slab": {"atoms": 27, "thickness_A": 11.4, "surface_cell": {"a": 7.2, "b": 7.2, "gamma": 120.0}}}, "values": {"mean_surface_energy_J_per_m2": 1.34, "work_function_eV": [3.36, 4.07], "mean_tensile_surface_stress_averaged_over_directions_N_per_m": 0.6, "outer_atoms_move_out_from_slab_middle_A": [{"Er": -0.15, "Pd": -0.04}, {"Pd": -0.1, "Zn": -0.09}]}, "ground_state": {"method": "r²SCAN", "program": "our DFT code", "energy_above_hull_meV_per_atom": 14, "magnetic_order_without_4f_moments": "none"}, "notes_on_the_results": {"notes": ["The remaining notes are on the crystal's structure and ground state.", "The crystal lies 14 meV per atom above another structure of this formula, one built by analogy with a form of ErPtZn, in space group Pnma."]}, "run_times": {"this_property": ["The learned potential PET-OMat, first guess at the structure, which DFT may not use (9 atoms): 10 s on 4 vCPUs (AMD EPYC).", "The learned potential PET-OMat, screening and relaxations of candidate slabs, 3 runs (at most 112 atoms): from 30 s (1 face) to 4.2 min (10 faces) on 16 vCPUs (AMD EPYC), summing to 5.8 min.", "Our DFT code, r²SCAN relaxation in a fixed cell, 5 runs (cell with vacuum): from 28 s (27 atoms, 36 k-points, 4 steps) to 2.5 min (54 atoms, 30 k-points, 5 steps) on 16 vCPUs (AMD EPYC), summing to 6.2 min.", "Our DFT code, r²SCAN single point, 6 runs: from 27 s (27 atoms, 64 k-points, cell with vacuum) to 3.5 min (54 atoms, 60 k-points, cell with vacuum) on 16 vCPUs (AMD EPYC), summing to 8.7 min.", "Our DFT code, r²SCAN single point, 3 runs (9 atoms): from 34 s (1,152 k-points) to 1.9 min (1,320 k-points) on 4 vCPUs (AMD EPYC), summing to 4.3 min.", "Together these used 5.8 vCPU-hours.", "These runs were for 5 cuts of its faces together."]}}